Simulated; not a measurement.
{"formula": "Hf3Ru4Ge", "space_group": "Pmmm", "property": "plasma frequency and Fermi velocity", "method": {"name": "r²SCAN", "program": "The DFT code and BoltzTraP2 26.3.1", "known_error": "In our tests on 28 metals, its plasma frequencies missed the measured ones by 13% in the median and were mostly too high, most of all in the magnets Fe and FeSn, at 1.7 and 2.6 times the measured."}, "notes": ["BoltzTraP2 interpolated the bands from 1815 irreducible k-points. The sums over the Fermi surface are at 300 K, without spin–orbit coupling. The plasma frequency is Drude's, unscreened. All electrons are taken to have one mean free path λ, which isn't calculated. Correlations that make electrons heavier are left out."], "values": {"plasma_frequency_eV": 1.72, "rms_fermi_velocity_1e5_m_per_s": 4.96, "resistivity_times_mean_free_path_1e-16_ohm_m2": 88.5, "lowest_plasma_frequency_eV": 1.52, "highest_plasma_frequency_eV": 2.03, "resistivity_times_mean_free_path_along_best_axis_1e-16_ohm_m2": 64.7, "resistivity_times_mean_free_path_along_worst_axis_1e-16_ohm_m2": 114}, "structure": {"cell": {"a": 3.222, "b": 4.462, "c": 8.917}, "sites": [["Hf", "1a", 0, 0, 0], ["Hf", "2r", 0, 0.5, 0.2598], ["Ru", "1f", 0.5, 0.5, 0], ["Ru", "1h", 0.5, 0.5, 0.5], ["Ru", "2s", 0.5, 0, 0.2592], ["Ge", "1c", 0, 0, 0.5]], "relaxed_in": "r²SCAN", "starting_structure": "a calculated one from the Alexandria database"}, "ground_state": {"method": "r²SCAN", "program": "dft", "energy_above_hull_meV_per_atom": 51, "magnetic_order": "none"}, "notes_on_the_results": {"notes": ["The plasma frequency is 2.03 eV along a, 1.58 along b and 1.52 along c, with a root mean square of 1.72. On their own k-mesh, these sums have 0.074 states per eV and atom at the Fermi level.", "The resistivity times λ is 64.7 × 10⁻¹⁶ Ω m² along a, 103 along b and 114 along c, with a harmonic mean of 88.5."]}, "run_times": {"this_property": ["r²SCAN single point with band energies (8 atoms, 378 k-points, bands at 115 k-points): 15 s on 4 vCPUs (AMD EPYC).", "r²SCAN single point with band energies, 7 runs (8 atoms, 378 k-points): from 12 s (bands at 907 k-points) to 18 s (bands at 320 k-points) on 16 vCPUs (AMD EPYC), summing to 1.7 min.", "BoltzTraP2, band interpolation and Boltzmann transport, 4 runs (8 atoms): from 4 s (6 bands, 115 irreducible k-points) to 18 s (7 bands, 1,815 irreducible k-points) on 4 vCPUs (Intel Xeon), summing to 35 s.", "Together these used 31 vCPU-minutes."]}}